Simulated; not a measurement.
{"formula": "In2HfF6", "space_group": "P-3m1", "property": "effective masses", "method": {"name": "r²SCAN+rVV10 without spin–orbit coupling or phonons, as the bare bands' conductivity masses, averaged over each edge's carriers at 300 K", "program": "The DFT code and BoltzTraP2 26.3.1", "known_error": "We have no test on bands as narrow as its holes', whose masses depend strongly on the functional, and whose real carriers often hop as small polarons, while in our tests the electrons' masses of 12 semiconductors were 8% off HSE06's."}, "notes": ["A carrier's mass is the harmonic mean over directions.", "The distance to the next band is the least at one k-point, among the states within 0.1 eV of the edge.", "Spin–orbit coupling on its heavy atoms can change the masses markedly.", "The remaining notes are on the crystal's structure and ground state.", "The gap of a halide in r²SCAN+rVV10 is typically 25 to 35% too narrow, by our tests."], "caution": "The crystal's structure or ground state is in some doubt; see the notes after the results.", "values": {"electron_mass_mₑ": 0.57, "electron_masses_by_direction_mₑ": {"in the ab plane": 0.48, "along c": 0.91}, "electron_density_of_states_mass_mₑ": 0.92, "effective_density_of_conduction_states_at_300_K_per_cm3": 2.2e+19, "conduction_bottom_at": "K", "distance_to_the_next_conduction_band_eV": 1.27, "hole_mass_mₑ": 4.7, "hole_masses_by_direction_mₑ": {"in the ab plane": 3.6, "along c": 11}, "hole_density_of_states_mass_mₑ": 6.0, "effective_density_of_valence_states_at_300_K_per_cm3": 3.7e+20, "valence_top_at": "Γ", "distance_to_the_next_valence_band_eV": 0.73}, "structure": {"cell": {"a": 6.083, "c": 4.861}, "sites": [["In", "2d", "1/3", "2/3", 0.5746], ["Hf", "1a", 0, 0, 0], ["F", "6i", 0.1567, 0.8433, 0.234]], "relaxed_in": "r²SCAN+rVV10", "starting_structure": "a calculated one from the Alexandria database"}, "ground_state": {"method": "r²SCAN+rVV10", "program": "dft", "energy_above_hull_meV_per_atom": 69, "magnetic_order": "none"}, "notes_on_the_results": {"notes": ["The remaining notes are on the crystal's structure and ground state.", "Started from a learned potential's guess instead, DFT relaxes the crystal into another form, with space group P-3m1 and 20.07 Å³ per atom, which is 3 meV per atom lower.", "Another structure of this formula, one from Alexandria in space group C2/m, lies 6 meV per atom below the crystal."]}, "run_times": {"this_property": ["r²SCAN+rVV10 single point with band energies, 2 runs (9 atoms, 80 k-points): 9 s (bands at 53 k-points) and 20 s (bands at 80 k-points) on 4 vCPUs (AMD EPYC).", "r²SCAN+rVV10 single point with band energies, 3 runs (9 atoms, 80 k-points): from 7 s (bands at 287 k-points) to 9 s (bands at 320 k-points) on 16 vCPUs (AMD EPYC), summing to 24 s.", "BoltzTraP2, band interpolation and Boltzmann transport (9 atoms, 3 bands, 380 irreducible k-points): 5 s on 4 vCPUs (AMD EPYC).", "Together these used 8.7 vCPU-minutes."]}}